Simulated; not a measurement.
{"series": "on bare Co(0001): MCl₃ dissociates at its bond to Cl", "what_changes": "the central atom M", "about": "These values are gathered from the members' own records, and the series may have further members that aren't given here. A pair of members is compared in the methods that have both. The methods disagree on it if two put it in opposite orders, each by more than any stated margin, and it's otherwise too close to tell if one is within that margin. Signs are counted likewise. A percentage is null where the mean size is within the margin. Agreement between methods doesn't show that they're right.", "quantities": [{"quantity": "the adsorption energy, in eV", "methods_and_checks": ["Plane-wave PAW DFT on slabs in the DFT code, with no zero-point terms. A learned potential proposed the structures, r²SCAN+rVV10 converged them, and any other method is a single point on those. This sort of step missed our check against measurements. Against 10 barriers from the gas to the dissociation of H₂, CH₄ and NH₃ on elemental metals, derived from experiments, r²SCAN+rVV10 was off by 0.34 eV on average (55% of their mean size), and too low in 9. Of 24 differences over 0.3 eV between those cases, r²SCAN+rVV10 had the right sign in 24, and was off by 0.26 eV (35%) on average. Most of the references are for a rigid face, where ours relaxes. That of H₂ on Ru is on the way in from the gas, where ours is a later saddle. No precursor was checked. The methods' agreement is therefore also counted without them."], "members": [{"member": "Al (monomer)", "note": "Its own record lists a doubt. Its path starts with one bond already parted, for which no saddle was located. Its barrier is out of a deeper well, in which a bond has already changed.", "r²SCAN+rVV10": -2.1, "rev-vdW-DF2": -1.78, "RPBE": -0.58}, {"member": "B", "r²SCAN+rVV10": -1.45, "rev-vdW-DF2": -1.25, "RPBE": 0.06}], "agreement": {"margin": 0.03, "rev-vdW-DF2 against r²SCAN+rVV10": {"on_each_member's_sign": {"agree": 2, "disagree": 0}, "on_each_pair's_order": {"agree": 1, "disagree": 0}, "mean_difference": 0.26, "mean_absolute_difference_as_percent_of_the_mean_size": 14.6, "mean_absolute_difference_in_changes_between_members_as_percent_of_their_mean_size": 18.5}, "RPBE against r²SCAN+rVV10": {"on_each_member's_sign": {"agree": 1, "disagree": 1}, "on_each_pair's_order": {"agree": 1, "disagree": 0}, "mean_difference": 1.52, "mean_absolute_difference_as_percent_of_the_mean_size": 85.4, "mean_absolute_difference_in_changes_between_members_as_percent_of_their_mean_size": 1.5}}}, {"quantity": "the reaction energy, in eV", "methods_and_checks": ["Plane-wave PAW DFT on slabs in the DFT code, with no zero-point terms. A learned potential proposed the structures, r²SCAN+rVV10 converged them, and any other method is a single point on those. This sort of step missed our check against measurements. Against 10 barriers from the gas to the dissociation of H₂, CH₄ and NH₃ on elemental metals, derived from experiments, r²SCAN+rVV10 was off by 0.34 eV on average (55% of their mean size), and too low in 9. Of 24 differences over 0.3 eV between those cases, r²SCAN+rVV10 had the right sign in 24, and was off by 0.26 eV (35%) on average. Most of the references are for a rigid face, where ours relaxes. That of H₂ on Ru is on the way in from the gas, where ours is a later saddle. No precursor was checked. The methods' agreement is therefore also counted without them."], "members": [{"member": "Al (monomer)", "note": "Its own record lists a doubt. Its barrier is out of a deeper well, in which a bond has already changed.", "r²SCAN+rVV10": -2.28, "rev-vdW-DF2": -1.92, "RPBE": -0.65}, {"member": "B", "r²SCAN+rVV10": -2.07, "rev-vdW-DF2": -1.75, "RPBE": -0.4}], "agreement": {"margin": 0.03, "rev-vdW-DF2 against r²SCAN+rVV10": {"on_each_member's_sign": {"agree": 2, "disagree": 0}, "on_each_pair's_order": {"agree": 1, "disagree": 0}, "mean_difference": 0.34, "mean_absolute_difference_as_percent_of_the_mean_size": 15.6, "mean_absolute_difference_in_changes_between_members_as_percent_of_their_mean_size": 19.0}, "RPBE against r²SCAN+rVV10": {"on_each_member's_sign": {"agree": 2, "disagree": 0}, "on_each_pair's_order": {"agree": 1, "disagree": 0}, "mean_difference": 1.65, "mean_absolute_difference_as_percent_of_the_mean_size": 75.9, "mean_absolute_difference_in_changes_between_members_as_percent_of_their_mean_size": 19.0}}}]}